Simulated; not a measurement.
{"formula": "Ba6SrZr(BO3)6", "space_group": "R-3", "property": "point defect", "of": {"defect": "Ba vacancy"}, "method": {"name": "DD-RSH-CAM supercell at one k-point, with the atoms held where r²SCAN left them after a search in PBEsol, and corrected for its size", "program": "VASP 6.6.1, with our DFT code for the band gap and the permittivities, and pydefect 0.10.1 for the correction"}, "notes": ["Charges from +2 to −2 were calculated, in a supercell of 64 atoms whose images lie 9.9 Å apart. There, at one mean-value k-point, away from Γ, VASP relaxed 48 defect structures with PBEsol, and then, with r²SCAN, the best at each charge that the defect held. A relaxation stops, often at its first step in the second functional, once it is predicted to gain under 4 meV more in the first or 8 meV in the second, and that gain is counted. One that runs out of steps may have up to 50 meV left. The size correction (after Kumagai and Oba) uses a static permittivity of 11.6 to 12.1 by axis.", "VASP then ran DD-RSH-CAM on four of the defect's structures and on the perfect cell, with the atoms held. Those are the states that were stable in r²SCAN or might become so, and the hybrid hasn't tested any other charge. The valence-band top is the perfect cell's highest level, moved by r²SCAN's step from its k-point to the true top, and the gap of 8.0 eV is DD-RSH-CAM's by our DFT code. DD-RSH-CAM's share of exact exchange falls from 100% at short range to 32% at long range, which is the inverse of the crystal's electronic permittivity, and is half way between at 0.3 Å. Where a band edge is made of d levels whose shell isn't full, DD-RSH-CAM's gap can be far too wide: by 1 to 3 eV in the monoxides from MnO to NiO (Liu et al., 2020, J. Phys.: Condens. Matter 32, 015502). In our tests it is 0.7 eV too wide in TiO₂, whose shell is empty, and in LiCoO₂, whose cobalt has no moment, it is 6.5 eV where HSE06 gives 4.2.", "Only the nearest neighbours are listed, so longer bonds may be left out.", "The remaining notes are on the crystal's structure and ground state.", "The gap in r²SCAN is typically 20 to 30% too narrow, by our tests."], "caution": "Some of these results are doubtful; see the notes after them.", "structure": {"cell": {"a": 12.982, "c": 9.627}, "sites": [["Ba", "18f", 0.0371, 0.4678, 0.3092], ["Sr", "3a", 0, 0, 0], ["Zr", "3b", 0, 0, 0.5], ["B", "18f", 0.0596, 0.1925, 0.2433], ["O", "18f", 0.0092, 0.2575, 0.1995], ["O", "18f", 0.0377, 0.8692, 0.1605], ["O", "18f", 0.0423, 0.1517, 0.3822]], "relaxed_in": "r²SCAN", "starting_structure": "a calculated one from the Materials Cloud three-dimensional crystals database, as copied in the data set Massive Atomic Diversity"}, "values": {"host_band_gap_eV": 7.97, "stable_charges": [0, -1, -2], "further_charges_may_be_stable": true, "transition_levels": [{"charges": "0/-1", "above_valence_band_eV": 2.35, "below_conduction_band_eV": 5.61}, {"charges": "-1/-2", "above_valence_band_eV": 2.72, "below_conduction_band_eV": 5.24}]}, "ground_state": {"method": "r²SCAN", "program": "our DFT code", "energy_above_hull_meV_per_atom": 0, "magnetic_order": "none"}, "notes_on_the_results": {"notes": ["As the Fermi level rises through the gap, the defect's charge goes from 0 to −1, then −2. (0/−1) lies 2.35 eV above the valence-band top and 5.61 eV below the conduction-band bottom. (−1/−2) lies 2.72 eV above the valence-band top and 5.24 eV below the conduction-band bottom. No positive state was found to be stable in the gap.", "Counting from the valence-band top, the study from r²SCAN's energies, in HSE06's gap of 5.9 eV, has (0/−1) unsettled at 0.19 eV; (−1/−2) at 1.90 eV. That puts (−1/−2) 3.98 eV below HSE06's conduction-band bottom. That study's energy at a charge of −1 isn't plain r²SCAN's, whose self-interaction tends to spread a carrier. The trapped hole's energy is taken from its orbital, as calculated in the same structure without that carrier.", "At a charge of −2, its 9 nearest O (at first 2.62 to 3.06 Å away) move by up to 0.4 Å outwards, and its 2 nearest B (at first 3.13 Å away) move about 0.05 Å outwards. At a charge of −1, with one unpaired electron and 77% of the atoms' spin on one O, its 9 nearest O (at first 2.62 to 3.06 Å away) move by up to 0.4 Å outwards and 0.1 Å inwards, and its 2 nearest B (at first 3.13 Å away) move about 0.05 Å outwards. At a charge of 0, one O atom nearby moves 1.9 Å towards the site, and then has 1 B at 1.47 Å and 1 O at 1.48 Å.", "At a charge of −1, DD-RSH-CAM leaves a force of 2.1 eV/Å, net of any in the perfect cell, on an atom, so that state might gain up to some tenths of an eV by relaxing. With self-interaction taken out, the study in r²SCAN traps a hole 1.90 eV from the valence-band top, at a charge of −1. Methods can differ by half an eV or more on such a carrier, even on one structure.", "At a charge of +1 at least one starting structure didn't settle, or rearranged the whole cell, and is left out. At a charge of 0 or above, the vacancy's holes can bond the anions around it in many ways. So further starting structures brought those anions together, or moved one towards the empty site. The most promising new structures, if any, were also relaxed in r²SCAN, and count where it finds them clearly lower. A still lower one isn't ruled out. At a charge of +1, r²SCAN's own state would be stable. It is left out, since this method can't put a further hole's energy on the same footing as the trapped first one's, so the defect may well turn positive."], "on_the_method": {"known_error": "This sort of defect wasn't checked systematically, but donors' levels deeper than 0.1 eV were 0.4 eV from measured ones on average, and anion vacancies' 0.2 eV."}}, "run_times": {"this_property": ["Our DFT code, r²SCAN DFPT permittivity and Born charges with their ground state (32 atoms, 3×3×3 k-mesh, further k-points of its own for the field's response): 21 s on 16 vCPUs (AMD EPYC).", "Our DFT code, RPA@r²SCAN dielectric matrix at one q-point with its ground state (32 atoms, 1 k-point, 1,954 empty bands, 150 eV screening cutoff): 53 s on 16 vCPUs (AMD EPYC).", "Our DFT code, DD-RSH-CAM single point (32 atoms, 3×3×3 k-mesh): 2.3 min on 16 vCPUs (AMD EPYC).", "Our DFT code, DD-RSH-CAM's screened stand-in single point with band energies (32 atoms, 3×3×3 k-mesh, bands at 2 k-points): 3.4 min on 16 vCPUs (AMD EPYC).", "Our DFT code, r²SCAN single point (32 atoms, 3×3×3 k-mesh): 8 s on 4 vCPUs (AMD EPYC).", "Our DFT code, HSE06 single point with band energies (32 atoms, 3×3×3 k-mesh, bands at 2 k-points): 2.4 min on 16 vCPUs (AMD EPYC).", "Our DFT code, r²SCAN single point with band energies (32 atoms, 54 k-points, bands at 4 k-points): 21 s on 4 vCPUs (Intel Xeon 6975P-C).", "Our DFT code, r²SCAN DFPT Γ-point phonons, permittivity and Born charges with their ground state (32 atoms, 3×3×3 k-mesh, further k-points of its own for the field's response): 65 s on 16 vCPUs (AMD EPYC).", "pydefect, finite-size charge corrections, 45 runs: 2 to 7 s each on 4 vCPUs, summing to 2.0 min.", "Its runs, timed or not, include those on the perfect crystal, and the semilocal search for the defect's structures."]}}